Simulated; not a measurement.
{"formula": "Y6BSe3S2", "space_group": "C2/m", "property": "electric field gradients and quadrupole couplings", "method": {"name": "r²SCAN", "program": "dft", "known_error": "In our tests on 74 crystals, 83 quadrupole couplings of various elements lay typically 10% from the measured ones, and within 25% four times in five, though small ones can be far off."}, "notes": ["The gradients are for atoms at rest. Vzz is the tensor's principal value of largest size. A coupling is the size of eQVzz/h, for the isotope's tabulated quadrupole moment Q (Stone, IAEA, INDC(NDS)-0833, 2021). A site's number counts its element's sites in the structure's order."], "caution": "Some of these results are doubtful; see the notes after them.", "values": {"sites": {"Y1": {"Vzz_1e21_V_per_m2": -5.34, "asymmetry": 0.01}, "Y2": {"Vzz_1e21_V_per_m2": -5.53, "asymmetry": 0.04}, "B": {"Vzz_1e21_V_per_m2": -0.04, "asymmetry": 0.39, "Vzz_axis": "at 49° to its shortest bond (to Y)", "isotope": "11B", "quadrupole_coupling_size_MHz": 0.041, "highest_NQR_line_MHz": 0.021}, "Se1": {"Vzz_1e21_V_per_m2": 4.63, "asymmetry": 0.46}, "Se2": {"Vzz_1e21_V_per_m2": -2.67, "asymmetry": 0.69}, "S": {"Vzz_1e21_V_per_m2": -0.29, "asymmetry": 0.12, "isotope": "33S", "quadrupole_coupling_size_MHz": 0.486, "highest_NQR_line_MHz": 0.244}}}, "structure": {"cell": {"a": 6.865, "b": 11.875, "c": 6.984, "beta": 109.06}, "sites": [["Y", "4i", 0.2359, 0, 0.7756], ["Y", "8j", 0.2296, 0.1559, 0.2219], ["B", "2a", 0, 0, 0], ["Se", "2d", 0, 0.5, 0.5], ["Se", "4h", 0, 0.1722, 0.5], ["S", "4g", 0, 0.3341, 0]], "relaxed_in": "r²SCAN", "starting_structure": "a guess, made by putting other elements into another crystal's structure, and relaxing or resizing it with learned potentials"}, "ground_state": {"method": "r²SCAN", "program": "dft", "energy_above_hull_meV_per_atom": 0, "magnetic_order": "none"}, "notes_on_the_results": {"notes": ["At B, a coarser mesh of k-points changes the gradient by 23%.", "By Löwdin's projections, B's p orbital along the axis of Vzz holds 0.95 electrons, and the two across it 0.94 each on average. These counts move charge from anions to cations, so they compare only between sites with like neighbours, and to about 0.03 electron. In our tests an imbalance of under 0.2 electron followed the gradient poorly.", "At Y1, Y2, Se1, Se2 and S, a coarser mesh of k-points may change the gradient by up to a quarter, or by 0.04 × 10²¹ V/m² where it is small."]}, "run_times": {"this_property": ["r²SCAN single point with electric field gradients, 2 runs (12 atoms): 12 s (7×7×7 k-mesh) and 25 s (720 k-points) on 16 vCPUs (AMD EPYC).", "r²SCAN single point (12 atoms, 7×7×7 k-mesh): 20 s on 16 vCPUs (AMD EPYC).", "Together these used 15 vCPU-minutes."]}}